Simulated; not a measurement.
{"formula": "LaPdAl3", "space_group": "I4mm", "property": "relaxed structure and formation energy", "method": {"name": "r²SCAN", "program": "dft", "known_error": "On alloys and other crystals with few anions or none in our tests, it missed measured formation enthalpies by 0.05 eV per atom and volumes by 1.5% on average. Its competing phases and elements may have used one too. Put on one zero, their energies agreed within 0.13 meV per atom in nine of ten, but about one magnetic run in fifty ended in another state."}, "notes": ["A learned potential took the relaxation's first steps, and DFT finished it. No distortion of lower symmetry was looked for, except any that an order of spins or orbitals brings, so the crystal may be unstable against one.", "The hull is built from a list of measured and predicted phases of these elements, in the same method. Most of those were relaxed by a learned potential and then loosely by DFT, which in a few left the potential's cell as it was.", "In our tests the cohesive energies of 22 transition metals missed by 0.4 eV per atom on average, and a compound carries its elements' errors in proportion.", "The states at the Fermi level are averaged over about 0.1 eV.", "A label such as Al1 counts that element's sites, in the structure's order.", "The formation energy is relative to double hcp La, fcc Pd (ferromagnetic in r²SCAN, unlike the real metal; the moments lower it by about 10 meV per atom) and fcc Al."], "values": {"formation_energy_eV_per_atom": -0.748, "energy_above_hull_meV_per_atom": 0, "cohesive_energy_eV_per_atom": 4.51, "band_gap_eV": 0.0, "states_at_fermi_level_per_eV_per_atom": 0.47, "unenhanced_sommerfeld_coefficient_mJ_per_K2_per_mol_of_atoms": 1.11, "density_g_per_cm3": 5.3, "volume_Å3_per_atom": 20.45, "magnetic_order": "none", "dimensions_of_bonding": 3, "is_polar": true, "nearest_neighbours_Å": {"Pd–Al": 2.49, "La–Al": 3.23}, "neighbours": {"La": "12 Al (4 at 3.23, 4 at 3.42 and 4 at 3.52 Å) and 4 Pd at 3.43 Å", "Pd": "5 Al (1 at 2.49 and 4 at 2.51 Å) and 4 La at 3.43 Å", "Al1": "1 Pd at 2.49 Å, 4 Al at 2.74 Å and 4 La at 3.23 Å", "Al2": "2 Pd at 2.51 Å, 6 Al (2 at 2.74 and 4 at 3.08 Å) and 4 La (2 at 3.42 and 2 at 3.52 Å) [distorted cuboctahedron]"}, "lowest_mixture_of_other_formulas": [{"formula": "La2PdAl7", "space_group": "I4_1md", "share_of_atoms": 0.4, "formation_energy_eV_per_atom": -0.611, "structure_is_by_analogy": true}, {"formula": "LaPd2Al3", "space_group": "P6/mmm", "share_of_atoms": 0.36, "formation_energy_eV_per_atom": -0.877, "structure_is_from": "the Materials Project"}, {"formula": "La3Pd2Al7", "space_group": "R-3m", "share_of_atoms": 0.24, "formation_energy_eV_per_atom": -0.714, "structure_is_from": "Alexandria"}], "energy_above_that_mixture_meV_per_atom": -16}, "structure": {"cell": {"a": 4.352, "c": 10.799}, "sites": [["La", "2a", 0, 0, 0], ["Pd", "2a", 0, 0, 0.3594], ["Al", "2a", 0, 0, 0.5904], ["Al", "4b", 0, 0.5, 0.244]], "relaxed_in": "r²SCAN", "before_relaxation": {"source": "a calculated one from the Alexandria database", "space_group": "I4mm", "cell": {"a": 4.37, "c": 10.78}, "sites": [["La", "2a", 0, 0, 0], ["Pd", "2a", 0, 0, 0.3581], ["Al", "2a", 0, 0, 0.5895], ["Al", "4b", 0, 0.5, 0.242]]}}, "notes_on_the_results": {"notes": ["Learned potentials relaxed some other structures of this formula and put them higher, and DFT didn't calculate them. The nearest is in space group I-4m2, and is estimated to lie about 70 meV per atom higher.", "The relaxed crystal is itself among the listed phases, one from Alexandria.", "No lower state came from starting with parallel or opposed spins."]}, "run_times": {"relaxation_and_ground_state": ["The learned potential PET-MAD, first guess at the structure, which DFT may not use (5 atoms): 10 s on 4 vCPUs (AMD EPYC).", "r²SCAN single point, 10 runs: from 5 s (5 atoms, 392 k-points, light settings) to 34 s (10 atoms, 200 k-points, spin-polarised, light settings) on 4 vCPUs, summing to 1.7 min.", "r²SCAN single point (10 atoms, 256 k-points, spin-polarised, light settings): 10 s on 16 vCPUs (AMD EPYC).", "r²SCAN relaxation (5 atoms, 400 k-points, 5 steps): 9 s on 4 vCPUs (Intel Xeon 6975P-C).", "r²SCAN single point with band energies (5 atoms, 512 k-points, bands at 184 k-points): 18 s on 4 vCPUs (Intel Xeon 6975P-C).", "Together these used 12 vCPU-minutes."]}}